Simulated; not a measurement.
{"formula": "CaPtTeO6", "space_group": "P312", "property": "Seebeck coefficient against doping and temperature", "of": {"carriers": "holes"}, "method": {"name": "Boltzmann equation at a constant relaxation time, on r²SCAN's bands with spin–orbit coupling", "program": "The DFT code and BoltzTraP2 26.3.1", "known_error": "In our only tests with gaps over 1 eV in r²SCAN, on three oxides and TiCoSb, whose gaps reach 2.2 eV, it fell short of all 14 measured coefficients, typically by a third."}, "notes": ["BoltzTraP2 interpolated the bands from 70 k-points that symmetry leaves distinct, and misses further points near the edges by about 1 meV.", "Each mass is that of one parabolic band with as many holes and the same conductivity or Seebeck coefficient.", "The values without an axis are for grains of all orientations side by side.", "While one sign of carrier conducts, the coefficient depends on how the relaxation time changes with energy, and not on its length. The second set of values has scattering in proportion to the density of states, which in doped crystals missed measurements by more, nearly always falling short, and sometimes had the wrong sign.", "Doping only moves the Fermi level in the static crystal's bands, which is crude at 10²¹ per cm³. Phonon drag and polarons are left out, and whether the crystal can be so doped or so heated isn't calculated.", "The remaining notes are on the crystal's structure and ground state.", "In our tests on compounds of Rh, Ir, Pd, Pt or Au with oxygen or a halogen, the gap in r²SCAN was typically 30 to 50% narrower than HSE06's, which may itself be too wide."], "caution": "Some of these results are doubtful; see the notes after them.", "structure": {"cell": {"a": 5.204, "c": 5.017}, "sites": [["Ca", "1a", 0, 0, 0], ["Pt", "1d", "1/3", "2/3", 0.5], ["Te", "1f", "2/3", "1/3", 0.5], ["O", "6l", 0.3677, 0.0099, 0.7133]], "relaxed_in": "r²SCAN", "starting_structure": "a calculated one, made by putting other elements into a structure from the Materials Project or the Crystallography Open Database and relaxing it with the learned potential PET-OMat"}, "values": {"net_doping_per_cm3": [1e+18, 1e+19, 1e+20, 1e+21], "seebeck_coefficient_microvolt_per_K": {"300 K": [809, 610, 412, 214], "600 K": [847, 649, 450, 250], "900 K": [862, 664, 465, 265]}, "seebeck_coefficient_with_scattering_by_density_of_states_microvolt_per_K": {"300 K": [788, 590, 393, 205], "600 K": [879, 680, 482, 287], "900 K": [901, 703, 505, 306]}, "seebeck_coefficient_by_axis_microvolt_per_K": {"a": {"300 K": [818, 620, 422, 225], "600 K": [856, 658, 459, 259], "900 K": [868, 670, 472, 271]}, "c": {"300 K": [778, 579, 380, 178], "600 K": [804, 606, 407, 204], "900 K": [824, 626, 427, 226]}}, "conductivity_over_relaxation_time_1e18_per_ohm_m_s": {"300 K": [0.0032, 0.032, 0.32, 3.0], "600 K": [0.0024, 0.024, 0.24, 2.3], "900 K": [0.002, 0.02, 0.2, 1.9]}, "conductivity_over_relaxation_time_by_axis_1e18_per_ohm_m_s": {"a": {"300 K": [0.0036, 0.036, 0.36, 3.5], "600 K": [0.003, 0.03, 0.3, 2.9], "900 K": [0.0025, 0.025, 0.25, 2.5]}, "c": {"300 K": [0.0023, 0.023, 0.22, 2.0], "600 K": [0.0012, 0.012, 0.12, 1.1], "900 K": [0.00085, 0.0084, 0.084, 0.78]}}, "fermi_level_below_the_valence_band_top_eV": {"300 K": [-0.19, -0.13, -0.07, 0.0], "600 K": [-0.42, -0.3, -0.18, -0.06], "900 K": [-0.67, -0.49, -0.31, -0.12]}, "conductivity_mass_in_electron_masses": {"300 K": [8.9, 8.9, 8.9, 9.3], "600 K": [12, 12, 12, 12], "900 K": [14, 14, 14, 15]}, "seebeck_mass_in_electron_masses": {"300 K": [11, 11, 11, 11], "600 K": [7.7, 7.7, 7.7, 7.3], "900 K": [5.8, 5.8, 5.8, 5.5]}, "highest_power_factor_over_relaxation_time_1e10_W_per_m_K2_s": {"300 K": 14, "600 K": 14, "900 K": 13}, "doping_at_that_power_factor_per_cm3": {"300 K": 1e+21, "600 K": 1e+21, "900 K": 1e+21}, "seebeck_coefficient_at_that_power_factor_microvolt_per_K": {"300 K": 214, "600 K": 250, "900 K": 265}, "gap_of_these_bands_eV": 2.66}, "ground_state": {"method": "r²SCAN", "program": "dft", "energy_above_hull_meV_per_atom": 0, "magnetic_order": "none"}, "notes_on_the_results": {"notes": ["The holes are so heavy that they may hop rather than move in bands, which the calculation assumes.", "The bands have a gap of 2.66 eV, against a gap of 2.73 eV without spin–orbit coupling.", "Within 0.3 eV of their top, the valence bands have maxima at M (one valley, in one spin–orbit branch), at M (3 valleys, in one spin–orbit branch, 0.01 eV lower) and at a point near k = (0.33, 0.33, 0.35) (2 valleys, in one spin–orbit branch, 0.02 eV lower). Here k is in the reciprocal axes of the conventional cell. Valleys with a barrier of under 15 meV between them count as one. Where the coupling parts the spins, a valley that is named for a point may lie beside it.", "The highest power factor is sought among the dopings of 10¹⁷ to 10²¹ per cm³ that give the coefficient the carriers' own sign, and leave the Fermi level within 0.5 eV of the gap. At 300, 600 and 900 K it is still rising at one of those limits."]}, "run_times": {"this_property": ["r²SCAN+SOC single point with band energies, 2 runs (9 atoms, 96 k-points): 15 s (bands at 58 k-points) and 16 s (bands at 52 k-points) on 16 vCPUs (Intel Xeon).", "BoltzTraP2, band interpolation and Boltzmann transport (9 atoms, 12 bands, 70 irreducible k-points): 8 s on 4 vCPUs (AMD EPYC).", "BoltzTraP2, band interpolation and search for valleys (9 atoms, 12 bands, 70 irreducible k-points): 2 s on 4 vCPUs (AMD EPYC).", "Together these used 8.9 vCPU-minutes."]}}